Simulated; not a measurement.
{"formula": "CdZnTe2", "space_group": "P3m1", "property": "point defect", "of": {"defect": "Zn on Cd's site"}, "method": {"name": "r²SCAN+rVV10 supercell at one k-point, searched from several starting structures in PBEsol, corrected for its size, and set against HSE06's band edges", "program": "VASP 6.6.1, with our DFT code for the band edges and the permittivity, and pydefect 0.10.1 for the correction"}, "notes": ["Charges from +2 to −2 were calculated, in a supercell of 48 atoms whose images lie 11.5 Å apart. There, at one mean-value k-point, away from Γ, VASP relaxed 15 defect structures with PBEsol, and then, with r²SCAN+rVV10, the best at each charge that the defect held. A relaxation stops, often at its first step in the second functional, once it is predicted to gain under 4 meV more in the first or 8 meV in the second, and that gain is counted. One that runs out of steps may have up to 50 meV left. The size correction (after Kumagai and Oba) uses a static permittivity of 10.1 to 10.5 by axis.", "An electron that might trap itself beside it wasn't sought. Only the nearest neighbours are listed, so longer bonds may be left out.", "The remaining notes are on the crystal's structure and ground state.", "The gap in r²SCAN+rVV10 is typically 20 to 30% too narrow, by our tests.", "With spin–orbit coupling a gap in r²SCAN+rVV10 is usually too narrow, so it needn't be nearer the real one than the gap without."], "structure": {"cell": {"a": 4.434, "c": 7.355}, "sites": [["Cd", "1a", 0, 0, 0], ["Zn", "1b", "1/3", "2/3", 0.4924], ["Te", "1a", 0, 0, 0.3819], ["Te", "1b", "1/3", "2/3", 0.8508]], "relaxed_in": "r²SCAN+rVV10", "starting_structure": "a calculated one from the Alexandria database"}, "values": {"host_band_gap_eV": 1.69, "stable_charges": [0], "transition_levels": [], "formation_energy_with_fermi_level_at_valence_band_top_eV": {"0": -0.06}, "formation_energy_with_fermi_level_in_mid_gap_eV": -0.06, "growth_for_these_energies": {"favours_the_defect": "most", "chemical_potentials_from_elements_at_0_K_eV": {"Zn": -0.04, "Cd": 0.0}, "in_equilibrium_with": ["the phases into which the crystal would decompose, in its place", "solid CdTe from the Materials Project", "solid ZnTe from the Materials Project"]}}, "ground_state": {"method": "r²SCAN+rVV10", "program": "our DFT code", "energy_above_hull_meV_per_atom": 25, "magnetic_order": "none"}, "notes_on_the_results": {"notes": ["Aligned by the mean electrostatic potential, HSE06's valence-band top lies 0.23 eV below r²SCAN+rVV10's, and its conduction-band bottom 0.22 eV above r²SCAN+rVV10's, whose gap is 1.24 eV with the supercell's settings. These values leave out spin–orbit coupling, which narrows the ground state's gap by 0.27 eV. Unless it is said below, a deep level stays put while those edges move, so its depth changes by that edge's shift.", "The defect is neutral at every Fermi level, with no level in the gap.", "At a charge of 0, it has 4 Te at 2.63 to 2.70 Å, where Cd had 4 Te at 2.79 Å.", "These energies put the crystal 25 meV per atom above its competing phases of other formulas, which is within the functional's error, so it is taken as level with them, which narrows the chemical potentials' range or fixes them.", "When neutral it costs about nothing, so it mixes freely with the host.", "The remaining notes are on the crystal's structure and ground state.", "Another structure of this formula, one from the Materials Project in space group I-42d, lies 22 meV per atom below the crystal."], "on_the_method": {"known_error": "This sort of defect wasn't checked systematically, but donors' levels deeper than 0.1 eV were 0.4 eV from measured ones on average, and anion vacancies' 0.6 eV; formation energies were 0.5 eV off for Schottky and Frenkel pairs, nearly all in halides, and a like calculation of neutral oxygen vacancies was 0.8 eV off."}}, "run_times": {"this_property": ["Our DFT code, r²SCAN single point, 2 runs (4 atoms): 3 s (75 k-points) and 6 s (375 k-points) on 4 vCPUs (AMD EPYC).", "Our DFT code, r²SCAN single point with band energies, 2 runs (4 atoms, 75 k-points): 4 s (bands at 7 k-points) and 7 s (bands at 68 k-points) on 4 vCPUs (AMD EPYC).", "Our DFT code, HSE06 single point (4 atoms, 144 k-points): 20 s on 16 vCPUs (AMD EPYC).", "Our DFT code, r²SCAN single point with band energies (4 atoms, 196 k-points, bands at 4 k-points): 6 s on 4 vCPUs (AMD EPYC).", "Our DFT code, r²SCAN DFPT Γ-point phonons, permittivity and Born charges with their ground state (4 atoms, 240 k-points, 756-point k-mesh for the density and further k-points of its own for the field's response): 38 s on 16 vCPUs (AMD EPYC).", "pydefect, finite-size charge corrections, 12 runs: 2 to 3 s each on 4 vCPUs (AMD EPYC), summing to 27 s.", "Its runs, timed or not, include those on the perfect crystal, and any on an element, but not those behind its hull of competing phases."]}}